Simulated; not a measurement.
{"formula": "Sr4Au9In13", "space_group": "P-6m2", "property": "orbital make-up of the electronic states", "method": {"name": "r²SCAN, with Löwdin's projections of the states", "program": "our DFT code", "known_error": "In our tests on 61 crystals, our DFT code and VASP agreed within 0.05 eV on a centre and 1 point on a share nine times in ten, but another choice of orbitals often changes a share by 10 to 60% of itself, and typically moves a centre by 0.1 eV, or by 0.3 for an early metal's d and 0.7 for a metal's p."}, "notes": ["Our DFT code projects the states on free atoms' orbitals, made orthogonal by Löwdin's method, and our own script averages over energy, so counts and shares are approximate.", "A shell's centre is the mean energy of the middle 80% of its filled states, over all its element's atoms, and its marks are the means around their 10% and 90% points. Its count includes its share of the bonds, so a formally empty shell has one too.", "Energies are from the Fermi level, and states are counted down to −12 eV, or −17 for In 5s and In 5p. A shell may have gaps between its marks, so its centre is a mean and needn't be a level. Weight in a distant band can pull a mark far out, and the centre too.", "Densities of states are of both spins, and are converged to about 5%, except beside narrow peaks and in dips. Those at the Fermi level are averaged over about 0.1 eV, so beside a steep edge they take in its tail.", "The rest of the states lies in shells that aren't named, such as most elements' outer s, or in no orbital, as between the atoms. Most metals' empty p shells aren't projected on, so their neighbours' counts and shares take in part of that weight.", "The empty d shell of Sr is projected on for the shares, and not for the counts.", "The d shell of Sr is wide enough to take in part of the neighbours' states, so its weight at the Fermi level can be too high.", "These states are calculated without spin–orbit coupling, which would split Au 5d and In 5p."], "values": {"filled_shells": {"Au 5d": {"electrons_per_atom": 9.6, "centre_eV": -4.97, "lower_mark_eV": -5.9, "upper_mark_eV": -4.0}, "In 5s": {"electrons_per_atom": 1.3, "centre_eV": -5.55, "lower_mark_eV": -8.7, "upper_mark_eV": -1.4}, "In 5p": {"electrons_per_atom": 2.3, "centre_eV": -3.22, "lower_mark_eV": -7.3, "upper_mark_eV": -0.4}}, "states_at_the_fermi_level_per_eV_per_atom": 0.41, "mean_states_per_eV_per_atom_in_ranges_from_the_fermi_level": {"−1.5 to 0 eV": 0.4, "−0.3 to 0 eV": 0.39, "0 to 0.3 eV": 0.38, "0 to 1.5 eV": 0.31}, "shares_at_the_fermi_level_percent": {"In 5p": 56, "Sr 4d": 16, "In 5s": 10, "Au 5d": 8, "the rest": 11}, "states_at_the_fermi_level_per_eV_per_atom_of_its_element": {"Sr 4d": 0.42, "Au 5d": 0.088, "In 5s": 0.079, "In 5p": 0.45}}, "structure": {"cell": {"a": 12.771, "c": 4.454}, "sites": [["Sr", "1a", 0, 0, 0], ["Sr", "3k", 0.4606, 0.5394, 0.5], ["Au", "3j", 0.2122, 0.7878, 0], ["Au", "3j", 0.5775, 0.4225, 0], ["Au", "3k", 0.8802, 0.1198, 0.5], ["In", "1c", "1/3", "2/3", 0], ["In", "3k", 0.1331, 0.8669, 0.5], ["In", "3k", 0.7493, 0.2507, 0.5], ["In", "6l", 0.3239, 0.0403, 0]], "relaxed_in": "r²SCAN", "starting_structure": "a calculated one from the Materials Project"}, "ground_state": {"method": "r²SCAN", "program": "our DFT code", "energy_above_hull_meV_per_atom": 0, "magnetic_order": "none"}, "notes_on_the_results": {"notes": ["Within 1.5 eV of the Fermi level the density of states, per eV and atom and averaged over about 0.1 eV, is highest (0.45) at −0.80 eV. Within 1.5 eV of the Fermi level it is lowest (0.25) at +1.35 eV."]}, "run_times": {"this_property": ["Our DFT code, r²SCAN single point with density of states, 2 runs (26 atoms, 128 k-points, 540-point k-mesh for the density of states): 3.1 to 3.3 min each on 16 vCPUs (AMD EPYC).", "Of these, the runs added for the analysis of the shells (methods run: r²SCAN) used 49 vCPU-minutes.", "Of these, the runs added for the analysis of the Fermi level (methods run: r²SCAN) used 53 vCPU-minutes.", "A calculation may also rest on runs that weren't added for it."]}}